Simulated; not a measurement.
{"formula": "Ba3Fe2WO9", "space_group": "P6_3mc", "property": "surface energy and band edges", "of": {"face": "(1 0 -1 1)", "terminations": ["BaO, with Fe at 0.31 Å beneath it as cut", "Ba2O6, with Fe at 0.24 Å beneath it as cut"]}, "method": {"name": "r²SCAN+U (U = 2.5 eV on Fe and 3 eV on W) on a slab", "program": "dft"}, "notes": ["The cut breaks 25.3 Ba–O (2.85 to 2.92 Å) and 5.8 Fe–O (1.91 to 2.18 Å) bonds per nm², for the two new faces together.", "The slab's two sides differ, so its energy and stress are their means, and any pair of numbers is in the order of the terminations.", "With a U, the d or f electrons at a face may have several states, and no other was sought.", "The slab is bare and stoichiometric. A learned potential (PET-OMat) chose its cut.", "The values leave out spin–orbit coupling.", "The remaining notes are on the crystal's structure and ground state.", "In our tests on oxides, the gap in r²SCAN with a U missed measured ones by 0.5 eV on average, and was about as often too wide as too narrow.", "r²SCAN+U can choose the wrong magnetic order, or give one to a crystal that really has none."], "caution": "Some of these results are doubtful; see the notes after them.", "structure": {"cell": {"a": 5.778, "c": 14.167}, "sites": [["Ba", "2a", 0, 0, 0], ["Ba", "2b", "1/3", "2/3", 0.147], ["Ba", "2b", "1/3", "2/3", 0.8361], ["Fe", "2a", 0, 0, 0.2389], ["Fe", "2b", "1/3", "2/3", 0.6036], ["W", "2b", "1/3", "2/3", 0.4048], ["O", "6c", 0.1652, 0.8348, 0.6677], ["O", "6c", 0.1724, 0.8276, 0.3333], ["O", "6c", 0.484, 0.516, 0.4922]], "relaxed_in": "r²SCAN+U (U = 2.5 eV on Fe and 3 eV on W)", "starting_structure": "a calculated one from the Materials Project", "slab": {"atoms": 150, "thickness_A": 23.6, "surface_cell": {"a": 5.78, "b": 15.3, "gamma": 79.1}}}, "values": {"mean_surface_energy_J_per_m2": null, "ionisation_energy_eV": null, "electron_affinity_eV": null}, "ground_state": {"method": "r²SCAN+U", "program": "dft", "energy_above_hull_meV_per_atom": 0, "magnetic_order": "antiferromagnetic"}, "notes_on_the_results": {"notes": ["As cut, the slab has an electric field inside, from a polar cut or from charge that passes between its sides, and it wasn't relaxed. Another termination of this face needn't have one. Such a field tilts a slab's levels, and makes its energy depend on its thickness. So its figures are unreliable, and none is given as a value."], "on_the_method": {"known_error": "None applies, since it gives no value."}}, "run_times": {"this_property": ["The learned potential PET-OMat, first guess at the structure, which DFT may not use (30 atoms): 8 s on 4 vCPUs (Intel Xeon).", "The learned potential PET-OMat, screening and relaxations of candidate slabs, 5 runs: from 1.7 min (at most 96 atoms, 1 face) to 11 min (at most 200 atoms, 9 faces) on 16 vCPUs, summing to 21 min.", "r²SCAN+U relaxation in a fixed cell (90 atoms, 6 k-points, spin-polarised, cell with vacuum, 7 steps): 10 s on one H100 GPU.", "r²SCAN+U relaxation in a fixed cell (90 atoms, 9 k-points, spin-polarised, cell with vacuum, 9 steps): 8.3 min on 16 vCPUs (AMD EPYC).", "r²SCAN+U single point, 2 runs (90 atoms, spin-polarised, cell with vacuum): 2.2 min (8 k-points) and 3.2 min (10 k-points) on 16 vCPUs (Intel Xeon).", "r²SCAN+U single point, 3 runs (30 atoms, spin-polarised): from 1.9 min (40 k-points) to 4.2 min (80 k-points) on 4 vCPUs (Intel Xeon 6975P-C), summing to 8.4 min.", "r²SCAN+U relaxation in a fixed cell, 4 runs (spin-polarised, cell with vacuum): from 2.6 min (90 atoms, 3 k-points, 7 steps) to 17 min (150 atoms, 8 k-points, 8 steps) on 16 vCPUs, summing to 31 min.", "r²SCAN+U single point, 21 runs (spin-polarised): from 37 s (60 atoms, 16 k-points) to 19 min (150 atoms, 8 k-points, cell with vacuum) on 16 vCPUs, summing to 1.8 h.", "r²SCAN+U single point (30 atoms, 32 k-points, spin-polarised): 32 s on 4 vCPUs (Intel Xeon).", "r²SCAN+U single point, 5 runs (spin-polarised, cell with vacuum): from 18 min to 39 min (both of those: 150 atoms, 40 k-points) on 32 vCPUs, summing to 2.3 h.", "r²SCAN+U single point with band energies, 3 runs (bands at 18 k-points, spin-polarised, cell with vacuum): from 7.4 min (120 atoms, 8 k-points) to 15 min (150 atoms, 10 k-points) on 16 vCPUs (AMD EPYC), summing to 35 min.", "r²SCAN+U single point with band energies (30 atoms, 32 k-points, bands at 1 k-point, spin-polarised): 33 s on 4 vCPUs (Intel Xeon).", "HSE06 single point, 4 runs (spin-polarised): from 82 s (30 atoms, 32 k-points) to 22 min (90 atoms, 9 k-points, cell with vacuum) on 16 vCPUs (AMD EPYC), summing to 37 min.", "Together these used 140 vCPU-hours and 10 s of an H100.", "These runs were for 7 cuts of its faces together."]}}